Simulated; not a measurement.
{"material": "amorphous As₂₈Ge₈Te₄₀Se₂₄", "nominal_atomic_percent": {"As": 28.0, "Ge": 8.0, "Se": 24.0, "Te": 40.0}, "how_its_cells_were_made": "A learned potential (a NEP) cooled 6 melts of about 100 atoms (starting temperature 1200 K) at 0.7 K/ps, under 0.3 GPa, and another, PET-MAD, annealed them. VASP, in r²SCAN+rVV10 without spin, then relaxed each glass's atoms and volume at 0 K. The melts were cooled under a load, which was chosen to bring six trial glasses near their measured densities. So fast a quench leaves more disorder than a real glass has, and the composition may really crystallise or unmix.", "cell": "Number 2 of 6. One cell's values scatter about the glass's.", "atoms_in_the_cell": {"As": 28, "Ge": 8, "Se": 24, "Te": 40}, "structure": {"method": "A learned potential's quench, last relaxed in r²SCAN+rVV10 by our DFT code.", "cubic_cell_side_angstrom": 14.742, "positions_angstrom": {"As": [[7.13, 9.88, 4.52], [12.91, 9.28, 9.36], [14.19, 14.3, 12.63], [2.47, 9.14, 0.1], [6.86, 0.81, 9.3], [9.15, 3.6, 13.46], [13.26, 8.78, 14.63], [7.49, 6.05, 9.3], [1.4, 14.37, 2.62], [13.19, 7.06, 8.33], [6.09, 3.01, 1.01], [8.99, 11.49, 12.07], [0.86, 1.11, 9.43], [5.06, 4.78, 5.57], [7.41, 10.49, 0.9], [8.22, 4.29, 4.21], [3.92, 11.01, 10.23], [6.18, 12.16, 10.32], [9.03, 0.07, 6.8], [13.82, 5.4, 10.06], [6.42, 2.61, 10.93], [5.54, 8.01, 6.97], [2.75, 3.11, 2.81], [13.37, 3.43, 2.94], [7.8, 12.25, 4.29], [5.38, 0.9, 12.46], [7.51, 4.84, 0.13], [14.02, 8.56, 5.78]], "Ge": [[11.0, 13.57, 4.07], [0.72, 8.57, 11.95], [11.64, 6.0, 4.55], [11.91, 13.26, 0.57], [10.28, 6.44, 11.59], [10.94, 6.12, 8.08], [12.78, 2.12, 14.44], [14.37, 11.53, 3.0]], "Se": [[0.59, 9.63, 4.0], [10.83, 5.36, 13.62], [10.3, 0.97, 4.93], [5.31, 7.11, 9.2], [14.47, 10.31, 13.29], [7.95, 7.0, 11.49], [11.3, 8.52, 11.41], [13.83, 1.91, 12.28], [0.62, 9.37, 9.75], [1.26, 12.27, 1.39], [11.69, 8.32, 5.06], [14.31, 3.67, 0.75], [11.28, 4.47, 6.35], [13.49, 10.47, 7.09], [6.31, 5.62, 3.63], [3.01, 8.51, 12.57], [8.66, 9.45, 2.65], [6.36, 10.21, 7.44], [6.75, 1.09, 14.43], [13.46, 0.25, 1.13], [7.87, 10.44, 10.22], [9.92, 13.49, 1.88], [10.46, 4.7, 9.94], [13.77, 5.72, 3.57]], "Te": [[6.63, 12.44, 12.93], [0.58, 7.49, 0.88], [3.84, 11.4, 7.58], [12.05, 13.49, 8.66], [7.95, 2.39, 7.54], [5.15, 12.85, 2.34], [3.43, 13.82, 4.28], [1.1, 4.15, 7.01], [2.8, 6.03, 5.18], [3.47, 12.82, 13.75], [8.89, 0.2, 10.96], [9.86, 5.65, 2.71], [3.02, 8.66, 6.6], [4.11, 7.38, 1.25], [14.29, 6.31, 12.52], [4.82, 10.3, 3.33], [10.02, 11.77, 5.63], [5.73, 5.38, 12.95], [7.82, 2.06, 2.76], [3.07, 2.34, 12.66], [3.04, 1.05, 1.07], [9.27, 9.65, 13.95], [3.4, 4.9, 14.36], [3.98, 3.09, 10.07], [1.6, 5.39, 9.5], [6.38, 8.35, 14.5], [0.68, 2.36, 4.27], [10.29, 2.16, 0.6], [13.56, 13.46, 4.63], [11.76, 13.24, 12.73], [1.15, 12.61, 7.14], [4.38, 2.36, 4.76], [8.9, 7.66, 7.69], [12.25, 10.75, 1.63], [11.07, 1.15, 9.55], [2.56, 0.25, 7.62], [14.55, 13.38, 10.07], [13.82, 2.15, 7.87], [2.98, 13.34, 11.09], [6.67, 13.85, 6.02]]}}, "density": {"method": "The volume that VASP's r²SCAN+rVV10 gave after the learned potential's quench.", "known_error": "It was about 4% under the measured density in 32 chalcogenide glasses and films.", "g_per_cm3": 5.02}, "thermal_conductivity": {"method": "Calculated by the harmonic theory of Allen and Feldman, in r²SCAN+rVV10 without spin, by our plane-wave PAW DFT code. That relaxed the cell's atoms again at its volume, to 0.003 eV/Å, and found its force constants by perturbation theory, at 300 eV and Γ. They were interpolated to 4×4×4 wavevectors, with the long-ranged forces of the Born charges. A mode's diffusivity sums its couplings to the others by the heat flux, and we gave that sum's delta function a Gaussian's standard deviation of 0.32 meV, which is four spacings of the lower half of the modes. The modes have Bose–Einstein statistics, and the structure is frozen at every temperature. Anharmonicity, the long free paths of sound waves, any electrons' heat and a film's interfaces are left out.", "known_error": "It usually reads low, and it failed its check on changes. For about 35 chalcogenide glasses and films at room temperature, it gave a median of about 0.75 of the measured value, and 0.6 to 1.15 for eight in ten. Most bulk selenides read about 0.7, as did Ge₂Sb₂Te₅, the best-measured film, while one laboratory's films and two Te-rich glasses mostly read high. It followed the changes among bulk Ge–Ga–Se glasses, but among like tellurides it did worse than assuming none. Other temperatures are unchecked, and many such glasses soften or crystallise below 600 K.", "at_300_k_w_per_m_k": 0.14, "along_x_y_and_z_at_300_k_w_per_m_k": [0.145, 0.121, 0.155], "by_temperature_w_per_m_k": {"100 K": 0.131, "150 K": 0.136, "200 K": 0.139, "250 K": 0.14, "300 K": 0.14, "400 K": 0.141, "500 K": 0.141, "600 K": 0.141}}, "dielectric_response": {"method": "Perturbation theory in r²SCAN+rVV10 by our DFT code, on one shifted k-point, with the ions' part from the harmonic modes at Γ. One soft mode can dominate that part in a cell.", "known_error": "These weren't checked against measurements, and defect levels in a quenched cell's gap can inflate them. In 99 chalcogenide cells the electronic constant was a median 6% above that of a method in VASP, and the static one 9%. In this cell, the program warned that the k-points may be too few for this response.", "electronic_dielectric_constant": 13.0, "static_dielectric_constant": 27.1, "mean_born_charges_e": {"As": 1.22, "Ge": 2.45, "Se": -1.66, "Te": -0.35}}, "run_times": ["r²SCAN+rVV10 relaxation, perturbation theory with a field and Allen–Feldman sums in our DFT code (100 atoms): 1,310 s on 16 vCPUs (AMD EPYC)."]}